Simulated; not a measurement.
{"formula": "CrVMo2O6", "space_group": "R3", "property": "phonon spectrum", "method": {"name": "harmonic phonons by finite displacements in r²SCAN+U", "program": "Our DFT code for the forces and phonopy 4.13 for the interpolation, with our own scripts for the force constants and sums", "known_error": "In our tests of r²SCAN on magnetic insulators, mostly with a U, the highest optical frequency at Γ, without any longitudinal shift, was typically 1% from the measured one and at worst 35% (17 crystals), and the entropy, which lacks the spins' part, up to 22% too low (4)."}, "notes": ["The force constants are from frozen waves at 8 distinct wavevectors, on a superlattice that is at least 15 Å across.", "The LO–TO splitting is from Born charges and ε∞ found by perturbation theory in our DFT code with PBEsol+U, on the crystal as relaxed in PBEsol+U, with a U of 2.8 eV on Cr, 4.38 eV on Mo and 2.4 eV on V, so the longitudinal modes and the highest frequency are less sure than the rest.", "The optical frequencies at Γ are without the shift of the longitudinal modes.", "The sums over the modes are given whether or not the crystal survives to each temperature, and leave out anharmonicity, thermal expansion and the spins' part.", "An instability between the calculated wavevectors could be missed, as could a weak one to a uniform strain.", "The Debye temperature is that of a Debye spectrum with the same mean frequency, and can lie far from the usual one, which rests on the sound waves.", "The dispersion's lines are in the reciprocal axes of the conventional cell, and run from Γ up to the wave that doubles the primitive cell. A point with * is interpolated, which is least sure for the lowest branches, and can make a real mode imaginary. At ζ = 0 the longitudinal modes have their shift for that direction.", "Wavevectors q are in the reciprocal axes of the conventional cell.", "The remaining notes are on the crystal's structure and ground state.", "In r²SCAN+U, our DFT code puts Mo₂O₃, of which our lists have no measured sample, 0.2 eV per Mo below a mixture of Mo and MoO₂, with the metal at its fitted energy. VASP, whose U acts on other orbitals, puts it 0.1 eV above. So the energy of a reaction in which trivalent Mo changes its valence is unsure by a few tenths of an eV per Mo, which can bear on the energy above the hull.", "The gap in r²SCAN+U may be too narrow, but a U on Mo or W can also open a gap in a crystal that is really a metal.", "r²SCAN+U can choose the wrong magnetic order, or give one to a crystal that really has none."], "caution": "The crystal's structure or ground state is in some doubt; see the notes after the results.", "structure": {"cell": {"a": 5.167, "c": 14.234}, "sites": [["Cr", "3a", 0, 0, 0], ["V", "3a", 0, 0, 0.4971], ["Mo", "3a", 0, 0, 0.1941], ["Mo", "3a", 0, 0, 0.6923], ["O", "9b", 0.0112, 0.3705, 0.2615], ["O", "9b", 0.0219, 0.7051, 0.0935]], "relaxed_in": "r²SCAN+U (U = 1 eV on Cr, 1 eV on V and 2.7 eV on Mo)", "starting_structure": "a calculated one from the Alexandria database"}, "values": {"has_imaginary_modes": false, "highest_frequency_cm-1": 674, "optical_frequencies_at_gamma_cm-1": [204, 218, 218, 231, 249, 249, 305, 305, 335, 335, 336, 356, 377, 377, 403, 458, 458, 495, 501, 507, 507, 546, 546, 586, 586, 589, 645], "highest_longitudinal_frequency_at_gamma_cm-1": 667, "frequencies_at_zone_boundary_cm-1": {"q = (0, 1/2, 1)": [113, 140, 156, 172, 196, 200, 204, 211, 229, 272, 313, 335, 337, 344, 368, 378, 401, 404, 454, 476, 496, 504, 516, 529, 531, 551, 596, 601, 632, 653], "q = (1/2, 0, 1/2)": [134, 136, 150, 154, 181, 187, 255, 264, 271, 272, 281, 290, 339, 342, 360, 372, 393, 400, 450, 461, 493, 503, 532, 541, 558, 564, 592, 593, 641, 658], "q = (0, 0, 3/2)": [140, 140, 151, 151, 182, 191, 255, 261, 270, 270, 283, 283, 356, 356, 365, 372, 372, 382, 457, 457, 503, 503, 538, 564, 565, 565, 571, 571, 648, 674]}, "dispersion_cm-1": {"(ζ, 0, 0)": {"ζ = 0": [0, 0, 0, 204, 218, 218, 231, 249, 249, 305, 306, 335, 336, 336, 356, 377, 379, 403, 458, 480, 495, 501, 507, 531, 546, 576, 586, 589, 645, 667], "ζ = 3/4": [99, 119, 167, 178, 187, 193, 221, 249, 263, 282, 285, 308, 342, 354, 362, 375, 388, 398, 454, 462, 499, 504, 516, 547, 559, 570, 575, 590, 643, 663], "ζ = 3/2": [113, 140, 156, 172, 196, 200, 204, 211, 229, 272, 313, 335, 337, 344, 368, 378, 401, 404, 454, 476, 496, 504, 516, 529, 531, 551, 596, 601, 632, 653]}, "(ζ, ζ, 0)": {"ζ = 0": [0, 0, 0, 204, 218, 218, 231, 249, 249, 305, 306, 335, 336, 336, 356, 377, 379, 403, 458, 480, 495, 501, 507, 531, 546, 576, 586, 589, 645, 667], "ζ = 1/3*": [133, 142, 153, 165, 175, 185, 213, 239, 273, 281, 297, 300, 338, 349, 358, 382, 396, 404, 451, 470, 488, 506, 520, 531, 547, 558, 595, 600, 636, 655], "ζ = 1/2": [113, 140, 156, 172, 196, 200, 204, 211, 229, 272, 313, 335, 337, 344, 368, 378, 401, 404, 454, 476, 496, 504, 516, 529, 531, 551, 596, 601, 632, 653]}, "(0, 0, ζ)": {"ζ = 0": [0, 0, 0, 204, 218, 218, 234, 249, 249, 305, 305, 335, 335, 345, 367, 377, 377, 406, 458, 458, 501, 507, 507, 546, 546, 586, 586, 588, 641, 655], "ζ = 3/4*": [73, 77, 118, 199, 201, 202, 229, 251, 252, 298, 304, 318, 344, 344, 364, 376, 377, 397, 456, 459, 503, 507, 519, 549, 554, 577, 581, 582, 645, 666], "ζ = 3/2": [140, 140, 151, 151, 182, 191, 255, 261, 270, 270, 283, 283, 356, 356, 365, 372, 372, 382, 457, 457, 503, 503, 538, 564, 565, 565, 571, 571, 648, 674]}}, "density_of_states": {"bin_width_cm-1": 40, "percent_of_modes": [0, 1, 3, 6, 10, 6, 6, 7, 9, 10, 3, 7, 8, 9, 8, 3, 5]}, "mean_frequency_cm-1": 378, "mean_frequency_by_element_cm-1": {"Cr": 296, "V": 275, "Mo": 225, "O": 459}, "debye_temperature_of_the_mean_frequency_K": 725, "widest_gap_cm-1": 42, "branch_groups": [{"branches": 18, "range_cm-1": [0, 407], "kinetic_energy_percent": {"O": 39, "Mo": 31, "V": 15, "Cr": 15}}, {"branches": 10, "range_cm-1": [449, 604], "kinetic_energy_percent": {"O": 92}}, {"branches": 2, "range_cm-1": [632, 674], "kinetic_energy_percent": {"O": 92}}], "zero_point_energy_meV_per_atom": 70.3, "vibrational_free_energy_meV_per_atom": {"50 K": 70, "100 K": 69, "200 K": 63, "298 K": 50, "600 K": -27, "1000 K": -183}, "vibrational_entropy_J_per_K_mol_atoms": {"50 K": 0.5, "100 K": 2.9, "200 K": 9.8, "298 K": 16.4, "600 K": 31.2, "1000 K": 43.3}, "isochoric_heat_capacity_J_per_K_mol_atoms": {"50 K": 1.5, "100 K": 6.0, "200 K": 14.2, "298 K": 18.7, "600 K": 23.1, "1000 K": 24.2}, "isochoric_specific_heat_at_298_K_J_per_g_K": 0.478, "mean_on_site_force_constant_N_per_m": {"Cr": 307, "V": 261, "Mo": 357, "O": 216}, "rms_displacement_along_one_axis_at_298_K_Å": {"Cr": 0.057, "V": 0.06, "Mo": 0.056, "O": 0.07}, "rms_displacement_along_one_axis_at_0_K_Å": {"Cr": 0.036, "V": 0.038, "Mo": 0.031, "O": 0.052}, "rms_displacement_by_axis_at_298_K_Å": {"Cr": {"c": 0.058, "perpendicular to c": 0.057}, "V": {"c": 0.06, "perpendicular to c": 0.06}, "Mo": {"c": 0.056, "perpendicular to c": 0.056}, "O": {"c": 0.072, "perpendicular to c": 0.068}}}, "ground_state": {"method": "r²SCAN+U", "program": "our DFT code", "energy_above_hull_meV_per_atom": 29, "magnetic_order": "antiferromagnetic", "kind_of_order_is_decided_in_this_method": false}, "notes_on_the_results": {"notes": ["The zone's boundary is listed only where a wave doubles the cell. The softest mode there has 56% of its kinetic energy on Mo, 21% on O, 12% on V and 11% on Cr.", "The forces are those of its calculated antiferromagnetic order at 0 K.", "The remaining notes are on the crystal's structure and ground state.", "The magnetic order is undecided, since the lowest states are too close to rank with confidence."]}, "run_times": {"this_property": ["Our DFT code, r²SCAN+U single point, 213 runs (spin-polarised): from 17 s (20 atoms, 128 k-points) to 12 min (80 atoms, 32 k-points) on 16 vCPUs, summing to 8.3 h.", "Our DFT code, PBEsol+U single point, 4 runs (20 atoms, spin-polarised): from 7 s (32 k-points, light settings) to 12 s (49 k-points) on 4 vCPUs (AMD EPYC), summing to 39 s.", "Our DFT code, PBEsol+U single point (20 atoms, 242 k-points, spin-polarised): 19 s on 16 vCPUs (AMD EPYC).", "Our DFT code, PBEsol+U search for the lowest filling of the orbitals, 2 runs (20 atoms, 16 k-points, spin-polarised, light settings): 7 to 52 s each on 4 vCPUs (AMD EPYC).", "Our DFT code, PBEsol+U relaxation (20 atoms, 49 k-points, spin-polarised, 6 steps): 12 s on 16 vCPUs (AMD EPYC).", "Our DFT code, PBEsol+U single point with band energies, 3 runs (20 atoms, 242 k-points, spin-polarised): from 24 s (bands at 30 k-points) to 31 s (bands at 48 k-points) on 16 vCPUs (AMD EPYC), summing to 82 s.", "Our DFT code, PBEsol+U DFPT permittivity and Born charges with their ground state (20 atoms, 81 k-points, further k-points of its own for the field's response, spin-polarised): 54 s on 16 vCPUs (AMD EPYC).", "phonopy, phonon spectrum and thermal properties from given force constants (10 atoms): 8 s on 4 vCPUs (AMD EPYC).", "phonopy, phonon density of states from given force constants (10 atoms): 5 s on 4 vCPUs (AMD EPYC).", "phonopy, phonon dispersion from given force constants (10 atoms): 2 s on 4 vCPUs (AMD EPYC).", "Together these used 134 vCPU-hours."]}}